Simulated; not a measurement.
{"formula": "Cu2ZnSiSe2S2", "space_group": "C2", "property": "point defect", "of": {"defect": "Al on Zn's site"}, "method": {"name": "HSE06 supercell at one k-point, with the atoms held where r²SCAN left them after a search in PBEsol, and corrected for its size", "program": "VASP 6.6.1, with our DFT code for the band gap and the permittivities, and pydefect 0.10.1 for the correction"}, "notes": ["Charges from +1 to −1 were calculated, in a supercell of 48 atoms whose images lie 10.1 Å apart. There, at one mean-value k-point, away from Γ, VASP relaxed eleven defect structures with PBEsol, and then, with r²SCAN, the best at each charge that the defect held. A relaxation stops, often at its first step in the second functional, once it is predicted to gain under 4 meV more in the first or 8 meV in the second, and that gain is counted. One that runs out of steps may have up to 50 meV left. The size correction (after Kumagai and Oba) uses a static permittivity of 9.2 to 10.2 by axis.", "Only the nearest neighbours are listed, so longer bonds may be left out.", "A shallow level's depth isn't the hybrid's own, since the model takes its mass and permittivity from the study in r²SCAN.", "The remaining notes are on the crystal's structure and ground state.", "r²SCAN puts Cu's and Ag's filled d levels too high, so such a compound's gap is typically 0.6 to 1.1 eV too narrow, and can close."], "values": {"host_band_gap_eV": 2.06, "stable_charges": [1, 0], "transition_levels": [{"charges": "+1/0", "above_valence_band_eV": 2.03, "below_conduction_band_eV": 0.03, "kind": "shallow donor"}]}, "structure": {"cell": {"a": 12.006, "b": 5.363, "c": 5.373, "beta": 116.04}, "sites": [["Cu", "4c", 0.2502, 0, 0.2811], ["Zn", "2a", 0, 0.4911, 0], ["Si", "2b", 0, 0.0148, 0.5], ["Se", "4c", 0.1277, 0.7682, 0.8631], ["S", "4c", 0.1204, 0.2381, 0.3859]], "relaxed_in": "r²SCAN", "starting_structure": "a calculated one from the Open Quantum Materials Database"}, "ground_state": {"method": "r²SCAN", "program": "our DFT code", "energy_above_hull_meV_per_atom": 10, "magnetic_order": "none"}, "notes_on_the_results": {"notes": ["VASP then ran HSE06 on four of the defect's structures and on the perfect cell, with the atoms held. Those are the states that were stable in r²SCAN or might become so, and the hybrid hasn't tested any other charge. The valence-band top is the perfect cell's highest level, moved by r²SCAN's step from its k-point to the true top, and the gap of 2.1 eV is HSE06's by our DFT code.", "As the Fermi level rises through the gap, the defect's charge goes from +1 to 0. (+1/0) is shallow: no deeper state of its electron was found, and a hydrogen-like model with a calculated band mass of 0.2 free-electron masses binds it by roughly 0.028 eV. No negative state was found to be stable in the gap (though −1 misses by under 0.01 eV).", "Counting from the valence-band top, the study from r²SCAN's energies, in the same gap, has (+1/−1) at 1.97 eV.", "At a charge of +1, it has 2 S at 2.31 Å and 2 Se at 2.42 Å, where Zn had 2 S at 2.37 Å and 2 Se at 2.47 Å."], "on_the_method": {"known_error": "Twenty donors' levels were 0.13 eV from measured ones on average, but the eight deeper than 0.1 eV were 0.3 off and the worst 1.2."}}, "run_times": {"this_property": ["Our DFT code, r²SCAN single point (8 atoms, 60 k-points): 18 s on 4 vCPUs (AMD EPYC 7R13).", "Our DFT code, HSE06 single point with band energies (8 atoms, 5×5×5 k-mesh, bands at 2 k-points): 68 s on 16 vCPUs (AMD EPYC).", "Our DFT code, r²SCAN single point with band energies (8 atoms, 128 k-points, bands at 4 k-points): 18 s on 4 vCPUs (Intel Xeon 6975P-C).", "Our DFT code, r²SCAN DFPT Γ-point phonons, permittivity and Born charges with their ground state (8 atoms, 128 k-points, further k-points of its own for the field's response): 6 s on one H100 GPU.", "pydefect, finite-size charge corrections, 18 runs: 2 to 3 s each on 4 vCPUs, summing to 38 s.", "Its runs, timed or not, include those on the perfect crystal, and the semilocal search for the defect's structures."]}}